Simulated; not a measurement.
{"formula": "Rb3NaF4", "space_group": "I4/mmm", "property": "Bader charges", "method": {"name": "r²SCAN, with Bader's analysis of the density", "program": "our DFT code", "known_error": "In our tests on over 100 crystals, our DFT code's and VASP's mean charges of an element differed by 0.01 e in the median, and by about 0.3 e at most, in perchlorates, where our DFT code's match a calculation with all the electrons."}, "notes": ["A Bader charge is not an oxidation state: in a salt it's usually smaller, and in an alloy it also counts how the atoms share the space.", "Our own script averages the atoms' charges, and gives any maximum of the density on a bond between two like atoms of a non-metal or metalloid to those atoms.", "The remaining notes are on the crystal's structure and ground state.", "The gap of a halide in r²SCAN is typically 25 to 35% too narrow, by our tests."], "values": {"mean_charges_e": {"Rb": 0.88, "Na": 0.91, "F": -0.89}, "mean_basin_volumes_Å3": {"Rb": 25.5, "Na": 10.0, "F": 18.8}}, "structure": {"cell": {"a": 5.451, "c": 10.881}, "sites": [["Rb", "2a", 0, 0, 0], ["Rb", "4d", 0, 0.5, 0.25], ["Na", "2b", 0, 0, 0.5], ["F", "4c", 0, 0.5, 0], ["F", "4e", 0, 0, 0.2912]], "relaxed_in": "r²SCAN", "starting_structure": "a calculated one from the Alexandria database"}, "ground_state": {"method": "r²SCAN", "program": "our DFT code", "energy_above_hull_meV_per_atom": 67, "magnetic_order": "none"}, "run_times": {"this_property": ["Our DFT code, r²SCAN single point with Bader charges (8 atoms, 245 k-points): 9 s on 4 vCPUs (Intel Xeon)."]}}